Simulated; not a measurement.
{"formula": "Sc2FeAl8", "space_group": "P4/mmm", "property": "magnetic moments under pressure", "method": {"name": "r²SCAN, from cells of slightly less and more volume with the shape and atoms relaxed, at 0 K", "program": "dft", "known_error": "In our tests of r²SCAN on three strongly magnetic metals, the net moment's fall with pressure was within 12% of the measured one in two of them, but three times too small in YFe₂, and in 29 crystals whose d ln m/d ln V was 1 or more, another meta-GGA found no magnetic order in half, and typically differed by a factor of two in the rest."}, "notes": ["The remaining notes are on the crystal's structure and ground state.", "r²SCAN puts the magnetic metals Cr, Fe and Co too low in energy beside many of their compounds, so one that has been made can seem unstable, most of all where that element is among its competing phases.", "r²SCAN can give a metal moments that are too large, or that the real one lacks, and can choose the wrong order."], "values": {"log_moment_slope_with_log_volume": 2.38, "hydrostatic_bulk_modulus_GPa": 96.2}, "structure": {"cell": {"a": 4.109, "c": 10.79}, "sites": [["Sc", "2g", 0, 0, 0.3099], ["Fe", "1a", 0, 0, 0], ["Al", "2e", 0, 0.5, 0.5], ["Al", "2h", 0.5, 0.5, 0.3105], ["Al", "4i", 0, 0.5, 0.1216]], "relaxed_in": "r²SCAN", "starting_structure": "a calculated one, made by putting other elements into a structure from the Materials Project or the Crystallography Open Database and relaxing it with the learned potential PET-OMat"}, "ground_state": {"method": "r²SCAN", "program": "dft", "energy_above_hull_meV_per_atom": 13, "magnetic_order": "antiferromagnetic"}, "notes_on_the_results": {"notes": ["With 2% less and more volume (steps of 0.02 in ln V), and the shape and atoms relaxed, in the same magnetic order, the pressure changes by +2.00 and −1.85 GPa, which is a bulk modulus of 96.2 GPa. Each 1% of volume changes a by 0.34% and c by 0.32%.", "The integral of the spin density's size, which is 0.21 μB per atom, changes by −4.88% when squeezed and by +4.64% when stretched, so d ln m/d ln V is 2.38."]}, "run_times": {"this_property": ["r²SCAN relaxation in a fixed cell, 5 runs (22 atoms, 243 k-points, spin-polarised): from 13 s (2 steps) to 25 s (3 steps) on 16 vCPUs (AMD EPYC), summing to 92 s."]}}